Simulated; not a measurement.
{"formula": "Fe3OF5", "space_group": "Pmn2_1", "property": "magnetic ordering temperature, exchange couplings and magnons", "method": {"name": "r²SCAN+U (U = 2.5 eV on Fe) fit to collinear orders' energies, with a classical Monte Carlo", "program": "The DFT code and UppASD 6.0.2", "known_error": "On oxides and fluorides with a U it was mostly too low, and came within a quarter of the measured ordering temperature for 7 of 9 in our first test but only 1 of 11 in a second, where it gave 0.1 to 2 times the measured one, and it was far too high for a ferromagnetic iodide."}, "notes": ["These values belong to the calculated collinear order, which may well not be the real one, and another order would have others.", "The couplings are from the energies of collinear orders, with the relaxed crystal held. 23 runs were made, in cells of up to 36 atoms. The k-meshes have 40 to 100 points.", "The model leaves out anisotropy, which can hold a collinear order against a small gain.", "The Curie–Weiss temperature is much rougher than an ordering temperature, and can have the wrong sign where couplings compete.", "A coupling's neighbours are the number of such pairs that an atom of its first site has, on average.", "With a U the couplings and magnons may still be too strong. Classical spins order too low, which can hide that in the temperature.", "An element's sites are numbered as they come in the structure.", "The remaining notes are on the crystal's structure and ground state.", "In our tests on five chlorides and bromides, the gap in r²SCAN with a U was up to 1.5 eV too narrow. We have tested no fluoride, whose gap may be several eV too narrow.", "r²SCAN+U can choose the wrong magnetic order, or give one to a crystal that really has none."], "caution": "Some of these results are doubtful; see the notes after them.", "structure": {"cell": {"a": 3.149, "b": 4.748, "c": 14.194}, "sites": [["Fe", "2a", 0, 0.2107, 0], ["Fe", "2a", 0, 0.2315, 0.3489], ["Fe", "2a", 0, 0.2672, 0.6774], ["O", "2a", 0, 0.9485, 0.4466], ["F", "2a", 0, 0.5294, 0.2465], ["F", "2a", 0, 0.5412, 0.9166], ["F", "2a", 0, 0.569, 0.576], ["F", "2a", 0, 0.9491, 0.1093], ["F", "2a", 0, 0.9608, 0.7729]], "relaxed_in": "r²SCAN+U (U = 2.5 eV on Fe)", "starting_structure": "a calculated one from the Alexandria database"}, "values": {"neel_temperature_K": null, "mean_field_temperature_K": null, "curie_weiss_temperature_K": -509, "model_keeps_the_order": false, "magnon_bandwidth_meV": null, "mean_spins_with_what_they_induce_μB": {"Fe1": 5.0, "Fe2": 4.0, "Fe3": 4.0}, "chief_couplings": [{"pair": "Fe1–Fe1", "distance_Å": 3.15, "neighbours": 2, "spins": "parallel", "J_meV": -45.7}, {"pair": "Fe2–Fe2", "distance_Å": 3.15, "neighbours": 2, "spins": "parallel", "J_meV": -2.2}, {"pair": "Fe1–Fe2", "distance_Å": 3.39, "neighbours": 2, "spins": "opposed", "J_meV": -41.9}, {"pair": "Fe1–Fe2", "distance_Å": 3.75, "neighbours": 2, "spins": "opposed", "J_meV": -6.4}, {"pair": "Fe1–Fe2", "distance_Å": 4.95, "neighbours": 1, "spins": "parallel", "J_meV": -0.6}, {"pair": "Fe1–Fe3", "distance_Å": 3.74, "neighbours": 2, "spins": "opposed", "J_meV": -5.3}, {"pair": "Fe1–Fe3", "distance_Å": 3.87, "neighbours": 2, "spins": "opposed", "J_meV": -5.5}, {"pair": "Fe1–Fe3", "distance_Å": 5.56, "neighbours": 2, "spins": "parallel", "J_meV": -0.45}, {"pair": "Fe2–Fe3", "distance_Å": 3.75, "neighbours": 2, "spins": "opposed", "J_meV": -3.1}, {"pair": "Fe2–Fe3", "distance_Å": 3.75, "neighbours": 2, "spins": "opposed", "J_meV": -2.2}, {"pair": "Fe2–Fe3", "distance_Å": 4.66, "neighbours": 1, "spins": "parallel", "J_meV": -0.8}]}, "ground_state": {"method": "r²SCAN+U", "program": "dft", "energy_above_hull_meV_per_atom": 23, "magnetic_order": "antiferromagnetic"}, "notes_on_the_results": {"notes": ["They are fitted to E = −Σ J e·e over pairs of unit vectors, so a positive J favours parallel spins. There are 16 couplings, out to 5.6 Å, which take in those of longer bonds. Of the couplings, 5 are too small to tell from none, and taken as none. The model lacks a coupling between spins two steps apart along a row of neighbours, at 6.3 Å, which no order in a merely doubled cell can show. The fit misses the energies by 0.26 meV per spin, where those energies span 86 meV per spin.", "All of one atom's couplings add up to: Fe1 +25.0, Fe2 +101, Fe3 +30.4 meV. In such a sum each counts as positive where it favours this order. In the model, parallel spins lie 86 meV per spin above this order, with the structure held.", "Cooled in UppASD, the model ends in a spiral or canted state, 4.0 meV per spin below this order. That gain is 13.3% of the cooled state's energy. In that state the Fe1–Fe1 pairs at 3.15 Å that are parallel in this order have a mean cosine of −0.19, and the Fe1–Fe2 pairs at 3.39 Å that are opposed in this order have a mean cosine of −0.64.", "In a classical Monte Carlo (UppASD) the cooled state orders at 71 K, against 354 K in mean field. Since that state isn't the collinear order that was calculated, neither of its temperatures is given as a value. Many other orders have almost the same energy, and the order in which the simulated sample began may only be frozen in, so the Monte Carlo's figure is an upper bound.", "With the same couplings, quantum spins that all had one S would have mean-field and Curie–Weiss temperatures (S + 1)/S times as large as these classical ones. But the model's moments differ in size, and if the real spins do too, no such factor holds.", "The remaining notes are on the crystal's structure and ground state.", "Another structure of this formula, one from the Materials Project in space group C2/m, lies 9 meV per atom below the crystal.", "In rougher runs, whose k-points may differ, another magnetic order lies only 3.4 meV per Fe above the one that is given, and has a gap in r²SCAN+U that is about 0.4 eV wider."]}, "run_times": {"this_property": ["r²SCAN+U single point, 20 runs (spin-polarised): from 14 s (18 atoms, 100 k-points) to 79 s (36 atoms, 48 k-points) on 16 vCPUs (AMD EPYC), summing to 12 min.", "r²SCAN+U single point, 3 runs (18 atoms, 100 k-points, spin-polarised): 43 to 53 s each on 4 vCPUs (AMD EPYC), summing to 2.5 min.", "UppASD, classical Heisenberg Monte Carlo temperature scan with the model's ground state (6 spins and 36 couplings per cell, supercells of some thousands of spins): 50 s on 16 vCPUs (AMD EPYC).", "Together these used 3.6 vCPU-hours."]}}